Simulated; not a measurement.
{"formula": "TlScVCl6", "space_group": "P-31c", "property": "magnetic ground state among collinear orders", "method": {"name": "r²SCAN+U+rVV10 (U = 1 eV on V)", "program": "dft", "known_error": "On oxides and halides with a U in our tests, it told rightly whether a magnet has a net moment or is an antiferromagnet in 158 of 184, missed measured ordered moments by 0.3 μB on average, and gave an order to 10 of 11 that really have none. Its competing phases and elements may have used any of our builds. Put on one zero, their energies agreed within 0.13 meV per atom in nine of ten, but about one magnetic run in fifty ended in another state."}, "notes": ["The moments are spins alone, and a site's is that within a sphere whose radius is about 0.4 of its atom's shortest bond.", "The values with spin–orbit coupling rest on a further run, with no atom moved and the spins started along c. All the others leave it out.", "In our tests on five chlorides and bromides, the gap in r²SCAN with a U was up to 1.5 eV too narrow."], "caution": "Some of these results are doubtful; see the notes after them.", "values": {"magnetic_order": "antiferromagnetic", "kind_of_order_is_decided_in_this_method": false, "net_moment_μB_per_formula_unit": 0.0, "site_moments_μB": {"V": [2.48, -2.48]}, "with_spin_orbit": {"sizes_of_spin_moments_μB": {"V": 2.48}}, "without_it_on_the_same_k_points": {"sizes_of_spin_moments_μB": {"V": 2.48}}, "list_of_orders": [{"order": "the ground state's order (spins opposed in none of the V–V pairs at 6.43 Å and all at 7.94 Å)", "energy_meV_per_magnetic_atom": -0.3}, {"order": "spins opposed in none of the V–V pairs at 6.43 Å and half at 7.94 Å", "energy_meV_per_magnetic_atom": -0.1}, {"order": "spins opposed in 2/3 of the V–V pairs at 6.43 Å and 1/3 at 7.94 Å", "energy_meV_per_magnetic_atom": -0.1}, {"order": "spins opposed in 2/3 of the V–V pairs at 6.43 Å and half at 7.94 Å", "energy_meV_per_magnetic_atom": 0.0}, {"order": "parallel spins", "energy_meV_per_magnetic_atom": 0}]}, "structure": {"cell": {"a": 6.426, "c": 14.035}, "sites": [["Tl", "2b", 0, 0, 0], ["Sc", "2c", "1/3", "2/3", 0.25], ["V", "2d", "2/3", "1/3", 0.25], ["Cl", "12i", 0, 0.367, 0.6483]], "relaxed_in": "r²SCAN+U+rVV10 (U = 1 eV on V)", "starting_structure": "a calculated one from the Alexandria database"}, "ground_state": {"method": "r²SCAN+U+rVV10", "program": "dft", "energy_above_hull_meV_per_atom": 23}, "notes_on_the_results": {"notes": ["By their coarse meshes of k-points, the list's energies can be several meV off.", "The lowest orders that were compared lie within 1 meV per magnetic atom of each other, so in this method the crystal would order only below about 10 K, if at all, unless other pairs of spins couple more strongly.", "The magnetic order is undecided, since the lowest states are too close to rank with confidence. One of them has a net moment of 3.0 μB per formula unit, and the values are for another. Spins are parallel out to 6.43 Å, and opposed in all of the V–V pairs at 7.94 Å and in all at 10.21 Å. The spins form alternating (001) layers, 7.0 Å apart. With its spins parallel, the net moment is 3.00 μB per formula unit, which counts the spin outside the spheres too.", "This is the lowest state found from seven collinear starts. The list's distances and energies, per V, are from rougher runs with fewer k-points, on the structure relaxed from parallel spins. With the full k-points, and relaxed only where that promised a gain, this state lies 0.3 meV per V below parallel spins. Relaxing this order promised next to no gain, so its structure is the one to which the parallel start relaxed. The gap depends on the order: in r²SCAN+U+rVV10 and on the same k-points, another state, with a net moment of 3.0 μB per formula unit, has a gap that is 0.09 eV narrower. The list leaves out further states, from +0.1 up."]}}